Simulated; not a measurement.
{"defect": "C in place of Si (an antisite)", "place": "3.2 Å into the 4H-SiC from interface 1, the Si face, (0001), of 4H-SiC under nitrided SiO₂", "stack": "nitrided SiO₂ on the polar faces of 4H-SiC", "series": ["C on the Si site of 4H-SiC in a stack of nitrided SiO₂ on the polar faces of 4H-SiC, by its depth at interface 1, the Si face, (0001), of 4H-SiC under nitrided SiO₂"], "model": "The clean cell has 283 atoms and is 11.1 × 11.1 Å in the plane. It repeats 15 Å of 4H-SiC and 12 Å of amorphous SiO₂, with no vacuum. In the plane the 4H-SiC has r²SCAN's lattice constant (a = 3.078 Å). The film is one small, fully bonded network of about 2.3 g/cm³, which stands in for the glass. It has five N atoms near interface 1, but its band edges and permittivity are taken as the pure oxide's. Interface 1 has six Si–O and five Si–N bonds to the film, with one C adatom on three Si. Interface 2 has three C–Si and three C–O bonds to the film, with eight threefold N atoms in place of C. The cell is one of 48 networks that were annealed by switching bonds under a model of springs, with three H atoms on chosen sorts of site. The learned potential PET-MAD relaxed the lowest, and r²SCAN chose among eight for a low energy, a clean gap, a small field in the channel and a usual density. The cell was aged until 47 anneals and pushes with PET-MAD proposed nothing that r²SCAN put 0.01 eV lower. r²SCAN then relaxed its atoms and its period. A real interface has many local structures, and this is only one.", "method": "Plane-wave PAW DFT in our DFT code, with waves that fade out about a cutoff of 510 eV and end at 561, the one k-point (¼, ¼, ¼) and 0.01 eV of Gaussian smearing. The meta-GGA r²SCAN and the screened hybrid HSE06 each relaxed all the atoms, at a fixed lattice. The learned potential PET-MAD, which knows no charge, relaxed 50 starts near this site and proposed 17 forms. Rough neutral single points, and then the relaxed states' orbitals, suggested which charges could be stable with the Fermi level between about -0.3 and 3.4 eV on HSE06's scale below. No charge past ±4 was tried, nor past ±2 in a cell that differs from the clean one only by an O atom or an added H. r²SCAN relaxed the likeliest forms, and some that were built by rule, with the charge +2, +1, 0, −1 or −2. In each charge that it held, it also relaxed any new form among the lowest two that another learned potential found from those forms and 32 or more distortions. That search had two rounds, whose starts and forms are counted together, repeats included. The second had more and other distortions, and handed up to twice as many forms to r²SCAN. HSE06 relaxed the lowest of them and further starts, with the charge +2, +1, 0, −1 or −2. Each charge's lowest state was then solved again, in every functional, with a free spin and a search for lower electronic states. A charge counts only if it stays at the defect. Its periodic images are removed by this study's own solution of Komsa and Pasquarello's model, with a Gaussian charge and a fitted dipole between layers of calculated permittivity, lined up at the far atoms. As a check, HSE06 relaxed each state again in a cell of twice the area, without that search. A layer's band edges are calculated apart, in the same functional on a k-mesh, and lined up by the potential at its inner atoms. They are the bulk material's, and lack a thin layer's confinement, though a monolayer's are those of the lone sheet. A crystal's have r²SCAN's shift from spin–orbit coupling, which nothing else has, and a glass's lie in the tails of its bands. No energy has vibrations or temperature.", "known_errors": "Against 10 measured levels of dangling bonds at Si and SiC under SiO₂, HSE06 was 0.58 eV off on average (28% of the gap). That failed our check, as it did no better between like cases than predicting no change. On Si its +1/0 levels were on average 0.31 eV too low (28%), and its 0/−1 levels 0.13 eV too high (12%). On SiC those of a C adatom over a second-layer C, which may not be the measured centre, were 2.01 eV too high (62%). On the hollow site, which was tried afterwards, its +1/0 level was 0.43 eV too low (13%), and its 0/−1 level 0.92 eV too high (28%). Against 46 measured levels of main-group defects in bulk crystals, placed in the middle of such stacks' channels, HSE06 gave a value for 43, and was 0.13 eV off on average (7% of the gap). That missed our marks, but beat predicting no change between like cases. Against 24 measured levels of transition metals placed likewise, HSE06 was 0.18 eV off on average (13% of the gap). That passed our check. Against 9 measured levels in insulators, which are less surely assigned, HSE06 gave a value for 7, and was 0.54 eV off on average (8% of the insulator's calculated gap), mostly too low. That missed our marks, but beat predicting no change between like cases. Against 36 measured valence offsets at insulators, HSE06 was 0.73 eV off on average (36% of their size), mostly too low. That missed our marks, but beat predicting no change between like cases. HSE06's isotropic hyperfine couplings were a median of 22% from 9 measured ones. That missed our marks, but beat predicting no change between like cases. A 4×4 k-mesh moved r²SCAN's formation energies of seven defects by up to 0.03 eV (about 1%) in a stack on Si that is 12 Å wide, and a Si vacancy's by 0.18 eV (about 5%) in one of 11 Å. The search for forms had one round unless the method says two, and it can miss a lower one, above all in a glass. After one round, a harder search put some charge over 0.1 eV lower in r²SCAN in 18 of 70 random defects, by 0.55 eV on average (19% of those formation energies) and up to 1.3. After two, a third round did so in 8 of 50 others, by 0.47 eV on average (23% of those formation energies) and up to 1.0. A state with fewer than two unpaired electrons had our DFT code's light search for lower electronic states, and its standard one lowered none of 180 such states. In 139 defects, VASP's r²SCAN levels on the same structures differed by 0.02 eV on average (0.8% of the first layer's HSE06 gap).", "conventions": "Edges, levels and orbitals count from each functional's own valence edge of 4H-SiC, where that layer comes nearest to the defect. A formation energy has the Fermi level there, and exchanges atoms with graphite and Si. A solid element has its r²SCAN structure, a dense k-mesh, and no spin unless it's Cr, Mn, Fe, Co or Ni. Atoms keep their numbers in the clean stack. The near atoms' places count from the defect's centre, with z across the layers. Each is at its periodic image nearest that, so a bond may cross the cell's edge. An IAO charge is an atom's charge in our DFT code's intrinsic atomic orbitals. A distortion includes any shift of whole layers against each other, which so small a cell can exaggerate.", "the_site_in_the_clean_stack_in_HSE06": {"atoms": [{"atom": "Si136", "bonds_angstrom": ["C 1.889", "C 1.889", "C 1.890", "C 1.987"], "bond_angles_degrees": [107.0, 107.9, 108.0, 110.1, 110.8, 112.9], "iao_charge": 1.05}]}, "band_edges_eV": {"HSE06": {"4H-SiC": {"valence": 0.0, "conduction": 3.13}, "amorphous SiO₂": {"valence": -2.52, "conduction": 4.95}}, "HISS": {"4H-SiC": {"valence": 0.0, "conduction": 3.67}, "amorphous SiO₂": {"valence": -2.9, "conduction": 5.64}}, "TASK": {"4H-SiC": {"valence": 0.0, "conduction": 2.96}, "amorphous SiO₂": {"valence": -2.35, "conduction": 6.15}}, "r²SCAN": {"4H-SiC": {"valence": 0.0, "conduction": 2.6}, "amorphous SiO₂": {"valence": -2.09, "conduction": 4.27}}, "G₀W₀ from HSE06, in the bulk crystal, on HSE06's scale, with no like correction to the defect's levels": {"known_error": "G₀W₀'s edges aren't shown to be better than the hybrids'. It has no vertex terms or vibrations, its gap of Si is 1.41 eV, or 26% over the 1.12 measured at room temperature, and a start from r²SCAN made seven crystals' gaps 6 to 15% narrower.", "4H-SiC": {"valence": -0.68, "conduction": 3.01}}}, "lowest held charges as the Fermi level rises through the gap of 4H-SiC": {"HSE06": ["+1", "0", "−1"], "HISS": ["+1", "0", "−1"], "TASK": ["+1", "0", "−1"], "r²SCAN": ["+1", "0", "−1"]}, "charge_transition_levels": [{"charges": "+1/0", "eV": {"HSE06": 0.51, "HISS": 0.85, "TASK": 0.34, "r²SCAN": 0.33}, "against 4H-SiC": {"in the gap": ["HSE06", "HISS", "TASK", "r²SCAN"]}, "in_HSE06": {"both_charges_can_be_the_lowest": true, "mass_weighted_distortion_angstrom_root_u": 4.8, "note": "The two charges differ in their bonds, so the distortion and any relaxation energy include that rebonding, which may have a barrier.", "from the edges of 4H-SiC, eV": {"over_valence": 0.51, "under_conduction": 2.63}, "from the edges of amorphous SiO₂, eV": {"over_valence": 3.03, "under_conduction": 4.44}, "at the fixed atoms of charge +1": {"vertical_level_eV": 1.29, "relaxation_energy_eV": 0.78}, "eV in a cell of twice the area": 0.52}}, {"charges": "0/−1", "eV": {"HSE06": 2.74, "HISS": 3.03, "TASK": 2.21, "r²SCAN": 2.13}, "against 4H-SiC": {"in the gap": ["HSE06", "HISS", "TASK", "r²SCAN"]}, "in_HSE06": {"both_charges_can_be_the_lowest": true, "mass_weighted_distortion_angstrom_root_u": 4.8, "note": "The two charges differ in their bonds, so the distortion and any relaxation energy include that rebonding, which may have a barrier.", "from the edges of 4H-SiC, eV": {"over_valence": 2.74, "under_conduction": 0.4}, "from the edges of amorphous SiO₂, eV": {"over_valence": 5.26, "under_conduction": 2.21}, "at the fixed atoms of charge −1": {"vertical_level_eV": 2.12, "relaxation_energy_eV": 0.61}, "eV in a cell of twice the area": 2.75}}], "U = E(q+1) + E(q−1) − 2E(q), in eV, by q": {"0": {"HSE06": 2.23, "HISS": 2.18, "TASK": 1.87, "r²SCAN": 1.8}}, "charge_states": [{"charge": "+1", "formation_energy_eV": {"HSE06": 3.86, "HISS": 3.89, "r²SCAN": 4.04}, "in_HSE06": {"net_spin_moment_mu_B": 1, "atoms": [{"atom": "C284", "bonds_angstrom": {"C122": 1.504, "C131": 1.52, "C121": 1.522}, "bond_angles_degrees": [118.7, 119.0, 119.8], "iao_charge": 0.21}, {"atom": "C151", "bonds_angstrom": {"Si167": 1.852, "Si166": 1.862, "Si172": 1.864}, "bond_angles_degrees": [116.4, 117.4, 125.4], "iao_charge": -0.82, "iao_charge_in_the_clean_stack": -1.03}], "new_bonds_angstrom": {"C121–C284": 1.52, "C122–C284": 1.5, "C131–C284": 1.52}, "largest_move_of_a_host_atom_angstrom": {"within 5 Å": 0.5, "beyond": 0.14}, "hirshfeld_spins": {"C151": 0.57}, "hyperfine_couplings_MHz": [{"atom": "C151", "isotope": "C-13", "isotropic": 59.3, "principal_values": [-2.7, -2.5, 182.9]}, {"atom": "Si166", "isotope": "Si-29", "isotropic": 49.7, "principal_values": [46.5, 48.6, 53.9]}, {"atom": "C181", "isotope": "C-13", "isotropic": 31.8, "principal_values": [25.4, 26.0, 43.9]}, {"atom": "Si172", "isotope": "Si-29", "isotropic": 29.8, "principal_values": [28.4, 29.3, 31.6]}], "localised_orbitals": [{"eV": 1.22, "spin": "down", "filling": 0.0, "share_on_the_near_atoms": 0.69, "largest_shares": {"C151": 0.37, "C284": 0.11}}, {"eV": 2.1, "spin": "up", "filling": 0.0, "share_on_the_near_atoms": 0.77, "largest_shares": {"C284": 0.37}}, {"eV": 2.4, "spin": "down", "filling": 0.0, "share_on_the_near_atoms": 0.71, "largest_shares": {"C284": 0.27, "C151": 0.2}}], "included_correction_for_periodic_images_eV": 0.08, "near_atoms_angstrom": {"C284": [-0.01, 0.0, -0.48], "C131": [1.07, -1.07, -0.56], "C122": [0.38, 1.44, -0.69], "C121": [-1.46, -0.42, -0.61], "C151": [-0.03, 0.05, 2.55], "Si147": [2.91, -0.69, 0.04], "Si139": [2.09, 2.15, 0.04], "Si144": [-2.91, 0.78, -0.01], "Si150": [-2.09, -2.17, 0.04], "Si137": [-0.88, 2.88, -0.3], "Si141": [0.76, -2.93, 0.06], "Si116": [1.24, -1.22, -2.55], "Si106": [-1.7, -0.48, -2.57], "Si107": [0.42, 1.68, -2.61], "Si166": [-1.25, 1.46, 2.53], "Si167": [1.75, 0.52, 2.69], "Si172": [-0.47, -1.75, 2.72]}}, "change of HSE06's formation energy in a cell of twice the area, eV": -0.02, "higher_forms_without_the_electronic_search": {"r²SCAN": [{"eV_higher": 1.13, "net_spin_moment_mu_B": 1, "new_bonds_angstrom": {"C121–C284": 1.54, "C131–C284": 1.53, "C151–C284": 1.61}}]}}, {"charge": "0", "formation_energy_eV": {"HSE06": 4.36, "HISS": 4.74, "r²SCAN": 4.37}, "in_HSE06": {"net_spin_moment_mu_B": 0, "atoms": [{"atom": "C284", "bonds_angstrom": {"C131": 1.647, "C121": 1.653, "C122": 1.66, "C151": 1.809}, "bond_angles_degrees": [108.3, 109.1, 109.2, 109.4, 109.6, 111.2], "iao_charge": 0.1}], "new_bonds_angstrom": {"C121–C284": 1.65, "C122–C284": 1.66, "C131–C284": 1.65, "C151–C284": 1.81}, "largest_move_of_a_host_atom_angstrom": {"within 5 Å": 0.25, "beyond": 0.09}, "included_correction_for_periodic_images_eV": 0.0, "near_atoms_angstrom": {"C284": [0.0, 0.0, 0.0], "C131": [1.11, -1.1, -0.52], "C121": [-1.5, -0.43, -0.54], "C122": [0.4, 1.48, -0.63], "C151": [0.0, 0.03, 1.81], "Si116": [1.23, -1.21, -2.46], "Si147": [2.92, -0.72, 0.02], "Si139": [2.08, 2.18, 0.02], "Si144": [-2.92, 0.76, 0.0], "Si150": [-2.11, -2.16, 0.04], "Si106": [-1.67, -0.48, -2.48], "Si141": [0.79, -2.93, 0.05], "Si137": [-0.86, 2.9, -0.3], "Si166": [-1.22, 1.44, 2.38], "Si107": [0.43, 1.65, -2.52], "Si167": [1.72, 0.5, 2.49], "Si172": [-0.45, -1.71, 2.55]}}, "change of HSE06's formation energy in a cell of twice the area, eV": -0.01}, {"charge": "−1", "formation_energy_eV": {"HSE06": 7.1, "HISS": 7.77, "r²SCAN": 6.5}, "in_HSE06": {"net_spin_moment_mu_B": 1, "atoms": [{"atom": "C284", "bonds_angstrom": {"C121": 1.567, "Si106": 1.916, "Si144": 1.938, "Si150": 1.939}, "bond_angles_degrees": [102.1, 104.8, 105.6, 106.9, 118.1, 118.4], "iao_charge": -0.75}, {"atom": "C121", "bonds_angstrom": {"C122": 1.566, "C284": 1.567, "C131": 1.568}, "bond_angles_degrees": [116.6, 117.6, 118.2], "iao_charge": -0.01, "iao_charge_in_the_clean_stack": -1.06}, {"atom": "Si106", "bonds_angstrom": {"C91": 1.877, "C105": 1.888, "C99": 1.892, "C284": 1.916}, "bond_angles_degrees": [105.2, 108.0, 108.8, 109.6, 112.1, 113.0], "iao_charge": 1.03, "iao_charge_in_the_clean_stack": 1.05}, {"atom": "Si144", "bonds_angstrom": {"C133": 1.873, "C159": 1.885, "C126": 1.932, "C284": 1.938}, "bond_angles_degrees": [104.6, 107.5, 108.3, 110.8, 112.5, 113.1], "iao_charge": 1.05, "iao_charge_in_the_clean_stack": 1.07}, {"atom": "Si150", "bonds_angstrom": {"C124": 1.887, "C165": 1.91, "C135": 1.933, "C284": 1.939}, "bond_angles_degrees": [105.8, 108.2, 108.2, 110.6, 111.2, 112.8], "iao_charge": 1.03, "iao_charge_in_the_clean_stack": 1.06}], "new_bonds_angstrom": {"Si106–C284": 1.92, "C121–C122": 1.57, "C121–C131": 1.57, "C121–C284": 1.57, "Si144–C284": 1.94, "Si150–C284": 1.94}, "broken_bonds_angstrom": {"Si106–C121": 2.77, "C121–Si144": 3.01, "C121–Si150": 3.02}, "largest_move_of_a_host_atom_angstrom": {"within 5 Å": 1.78, "beyond": 0.15}, "hirshfeld_spins": {"C121": 0.51}, "hyperfine_couplings_MHz": [{"atom": "C121", "isotope": "C-13", "isotropic": 199.3, "principal_values": [131.1, 131.1, 335.9]}, {"atom": "Si107", "isotope": "Si-29", "isotropic": -74.8, "principal_values": [-85.1, -69.9, -69.4]}, {"atom": "Si106", "isotope": "Si-29", "isotropic": -73.3, "principal_values": [-82.6, -68.9, -68.5]}, {"atom": "Si116", "isotope": "Si-29", "isotropic": -62.2, "principal_values": [-71.0, -58.0, -57.6]}], "localised_orbitals": [{"eV": 2.25, "spin": "up", "filling": 1.0, "share_on_the_near_atoms": 0.53, "largest_shares": {"C121": 0.34, "C151": 0.19}}], "included_correction_for_periodic_images_eV": 0.03, "near_atoms_angstrom": {"C121": [-0.01, 0.01, -0.39], "C131": [1.09, -1.09, -0.6], "C284": [-1.5, -0.42, -0.63], "C122": [0.39, 1.48, -0.71], "C151": [-0.04, 0.06, 2.52], "Si147": [2.88, -0.7, 0.06], "Si139": [2.05, 2.16, 0.06], "Si150": [-2.09, -2.14, 0.05], "Si141": [0.77, -2.9, 0.07], "Si144": [-2.9, 0.76, 0.01], "Si137": [-0.86, 2.87, -0.29], "Si116": [1.24, -1.22, -2.51], "Si106": [-1.7, -0.48, -2.53], "Si107": [0.43, 1.68, -2.58], "Si166": [-1.2, 1.43, 2.53], "Si167": [1.68, 0.5, 2.69], "C91": [-0.02, -0.01, -3.22], "Si172": [-0.45, -1.67, 2.72], "C159": [-2.95, 0.79, 1.89], "C165": [-2.14, -2.15, 1.96], "C124": [-0.9, -3.46, -0.58], "C133": [-2.61, 2.46, -0.73], "C105": [-2.15, -2.21, -3.15], "C99": [-3.01, 0.73, -3.18], "C135": [-3.83, -2.65, -0.6], "C126": [-4.66, 0.25, -0.61]}}, "change of HSE06's formation energy in a cell of twice the area, eV": 0.0, "higher_forms_without_the_electronic_search": {"r²SCAN": [{"eV_higher": 1.17, "net_spin_moment_mu_B": 1, "new_bonds_angstrom": {"C121–C284": 1.59, "C131–C284": 1.59, "C151–C284": 1.65}}, {"eV_higher": 1.26, "net_spin_moment_mu_B": 1, "new_bonds_angstrom": {"C122–C284": 1.59, "C131–C284": 1.58, "C151–C284": 1.66}}]}}], "to_add_to_HSE06's_formation_energies_eV": {"with Si from 4H-SiC that is in equilibrium with the element C": -0.55, "with C from 4H-SiC that is in equilibrium with the element Si": 0.55}, "HSE06's levels beyond that range, without the electronic search, eV": {"−1/−2": 3.81}, "charges_tried_and_not_held": {"HSE06": {"+2": "the charge or a change of bonds went elsewhere in the stack"}, "r²SCAN": {"+2": "the charge or a change of bonds went elsewhere in the stack"}}, "agreement_of_the_functionals": {"formation_energies_of_one_sign": "3 of 3"}, "run_times": ["r²SCAN relaxation in our DFT code, 13 runs (283 atoms): 42 to 600 s each on 16 vCPUs (AMD EPYC, Intel Xeon).", "search of the defect's forms with the learned potential PET-MAD, 2 runs (283 atoms): 583 to 756 s each on 16 vCPUs (AMD EPYC).", "r²SCAN single point with a search for lower states in our DFT code, 6 runs (283 atoms): 96 to 910 s each on 16 vCPUs (AMD EPYC, Intel Xeon).", "r²SCAN rough single points on the proposed forms in our DFT code, 3 runs (283 atoms): 32 to 140 s each on 16 vCPUs (AMD EPYC 9755).", "relaxations with a learned potential, and not DFT, 8 runs (283 atoms): 6 to 11 s each on one shared H100.", "r²SCAN relaxation in our DFT code, 6 runs (283 atoms): 11 to 24 s each on one H100.", "r²SCAN single point with a search for lower states in our DFT code, 2 runs (283 atoms): 19 to 21 s each on one H100.", "HSE06 relaxation in our DFT code (283 atoms): 272 s on 16 vCPUs (AMD EPYC).", "HSE06 single point with a search for lower states in our DFT code, 6 runs (283 atoms): 31 to 41 s each on one H100.", "HSE06 relaxation in our DFT code, 10 runs (283 to 566 atoms): 17 to 73 s each on one H100.", "HISS single point with a search for lower states in our DFT code, 3 runs (283 atoms): 47 to 51 s each on one H100.", "HISS single point with a search for lower states in our DFT code (283 atoms): 56 s on one H200.", "TASK single point with a search for lower states in our DFT code, 3 runs (283 atoms): 11 to 17 s each on one H100.", "TASK single point with a search for lower states in our DFT code (283 atoms): 86 s on 16 vCPUs (AMD EPYC).", "HSE06 relaxation in our DFT code (566 atoms): 36 s on one H200."]}